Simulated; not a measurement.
{"formula": "Ag2CdSBr2", "space_group": "Cmc2_1", "property": "refractive index and optical absorption", "method": {"name": "r²SCAN+rVV10 by independent particles, moved to HSE06's gap, without excitons, local fields, phonons or spin–orbit coupling", "program": "dft", "known_error": "In our tests on 54 crystals with direct gaps over 1.2 eV, it missed the refractive index measured below the gap by 3% on average, while Abbe numbers were about a quarter too high, and absorption near the edge was often only half the measured."}, "notes": ["The onsets share the error of HSE06's gap. In our tests on 80 compounds of Cu or Ag, HSE06 missed the measured gap by 0.35 eV on average, and was usually too narrow.", "The remaining notes are on the crystal's structure and ground state.", "r²SCAN+rVV10 puts Cu's and Ag's filled d levels too high, so such a compound's gap is typically 1 to 2 eV too narrow, and can close."], "caution": "The crystal's structure or ground state is in some doubt; see the notes after the results.", "structure": {"cell": {"a": 14.061, "b": 6.738, "c": 6.448}, "sites": [["Ag", "8b", 0.1561, 0.0923, 0], ["Cd", "4a", 0, 0.4419, 0.3865], ["S", "4a", 0, 0.2391, 0.0737], ["Br", "8b", 0.1652, 0.2993, 0.5925]], "relaxed_in": "r²SCAN+rVV10", "starting_structure": "a calculated one, made by putting other elements into a structure from the Materials Project or the Crystallography Open Database and relaxing it with the learned potential PET-OMat"}, "values": {"refractive_index_at_long_wavelengths": 2.21, "electronic_permittivity": 4.9, "refractive_index_at_589_nm": 2.35, "refractive_index_at_589_nm_by_polarisation": {"along a": 2.41, "along b": 2.37, "along c": 2.27}, "birefringence_at_long_wavelengths": 0.106, "birefringence_at_589_nm": 0.142, "abbe_number": null, "onset_of_direct_absorption_at_1_per_μm_eV": 2.48, "onset_above_band_gap_eV": 0.29, "onset_of_direct_absorption_at_10_per_μm_eV": 3.88, "direct_absorption_at_589_nm_per_μm": 0, "efficiency_of_an_ideal_solar_cell_0.5_μm_thick_by_direct_absorption_percent": 13.0}, "ground_state": {"method": "r²SCAN+rVV10", "program": "dft", "energy_above_hull_meV_per_atom": 82, "magnetic_order": "none"}, "notes_on_the_results": {"notes": ["Every transition is moved up by 0.75 eV, which makes the least direct gap 2.26 eV, as in HSE06. The band gap in HSE06 is 2.19 eV, and without phonons nothing is absorbed between the two.", "The transition across r²SCAN+rVV10's least direct gap, at Γ, is weak: its Kane energy 2|p|²/m is 0.46 eV, as a mean over polarisations (0.00 along a, 0.00 along b and 1.4 along c). The first transition at that point whose mean Kane energy is 1 eV or more lies 0.25 eV higher.", "Some polarisation reaches 1 per μm at 2.33 eV, and at 2.50 eV all of them do, a spread of 0.17 eV. By axis, it is first reached at 2.39 eV along a, 2.50 eV along b and 2.33 eV along c.", "Up to 9 eV, the mean ε₂, smoothed by 0.1 eV, has peaks of 5.9 at 6.1 eV and 6.3 at 7.9 eV.", "The mean index rises by 0.1629 from 656 to 486 nm, for an Abbe number of 8.3, which doesn't count, since the crystal absorbs at or near those wavelengths.", "Sunlight (AM1.5G) offers 10.8 mA/cm² above the band gap of 2.19 eV, of which a film 500 nm thick on a mirror, with no reflection at its front, absorbs 7.5 by direct transitions. With only the radiative loss of a perfect absorber with that gap, a film's efficiency would be 13.0%.", "The remaining notes are on the crystal's structure and ground state.", "The crystal's relaxation moved far from the starting structure."]}, "run_times": {"this_property": ["HSE06 single point with band energies (12 atoms, 48 k-points, bands at 4 k-points): 44 s on 16 vCPUs (Intel Xeon).", "r²SCAN+rVV10 single point with independent-particle optics (12 atoms, 72 k-points, 36-point k-mesh for the optics, 134 bands, k·p interpolation between the k-points): 90 s on 4 vCPUs (Intel Xeon).", "r²SCAN+rVV10 single point with independent-particle optics (12 atoms, 72 k-points, 1 k-point for the optics, 22 empty bands): 59 s on 4 vCPUs (Intel Xeon).", "Together these used 22 vCPU-minutes."]}}